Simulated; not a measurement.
{"formula": "YbCo2Si2", "space_group": "I4/mmm", "property": "orbital make-up of the electronic states", "method": {"name": "r²SCAN, with Löwdin's projections of the states", "program": "our DFT code", "known_error": "In our tests on 61 crystals, our DFT code and VASP agreed within 0.05 eV on a centre and 1 point on a share nine times in ten, but another choice of orbitals often changes a share by 10 to 60% of itself, and typically moves a centre by 0.1 eV, or by 0.3 for an early metal's d and 0.7 for a metal's p."}, "notes": ["Our DFT code projects the states on free atoms' orbitals, made orthogonal by Löwdin's method, and our own script averages over energy, so counts and shares are approximate.", "A shell's centre is the mean energy of the middle 80% of its filled states, over all its element's atoms, and its marks are the means around their 10% and 90% points. Its count includes its share of the bonds, so a formally empty shell has one too.", "Energies are from the Fermi level, and states are counted down to −12 eV, or −17 for Yb 5d and Si 3p. A shell may have gaps between its marks, so its centre is a mean and needn't be a level. Weight in a distant band can pull a mark far out, and the centre too.", "Densities of states are of both spins, and are converged to about 5%, except beside narrow peaks and in dips. Those at the Fermi level are averaged over about 0.1 eV, so beside a steep edge they take in its tail.", "The rest of the states lies in shells that aren't named, such as most elements' outer s, or in no orbital, as between the atoms. Most metals' empty p shells aren't projected on, so their neighbours' counts and shares take in part of that weight.", "The d shell of Yb is wide enough to take in part of the neighbours' states, so its weight in the filled states and at the Fermi level can be too high.", "These states are calculated without spin–orbit coupling, which would split Yb 4f.", "The remaining notes are on the crystal's structure and ground state.", "r²SCAN binds trivalent Yb too weakly, by about 0.6 eV for each Yb atom beyond its usual error, and divalent YbCl₂ by 0.4, in our tests against measurement. It also puts Yb's filled 4f levels too high, which narrows the gap of a compound of divalent Yb or closes it."], "caution": "The crystal's structure or ground state is in some doubt; see the notes after the results.", "structure": {"cell": {"a": 3.832, "c": 9.708}, "sites": [["Yb", "2a", 0, 0, 0], ["Co", "4d", 0, 0.5, 0.25], ["Si", "4e", 0, 0, 0.3707]], "relaxed_in": "r²SCAN", "starting_structure": "a calculated one from the Materials Project"}, "values": {"filled_shells": {"Yb 5d": {"electrons_per_atom": 2.2, "centre_eV": -4.11, "lower_mark_eV": -9.4, "upper_mark_eV": -0.6}, "Yb 4f": {"electrons_per_atom": 13.6, "centre_eV": -0.74, "lower_mark_eV": -1.1, "upper_mark_eV": -0.3}, "Co 3d": {"electrons_per_atom": 8.0, "centre_eV": -2.09, "lower_mark_eV": -3.9, "upper_mark_eV": -0.9}, "Si 3p": {"electrons_per_atom": 2.9, "centre_eV": -3.68, "lower_mark_eV": -6.3, "upper_mark_eV": -1.5}}, "states_at_the_fermi_level_per_eV_per_atom": 0.81, "mean_states_per_eV_per_atom_in_ranges_from_the_fermi_level": {"−1.5 to 0 eV": 2.61, "−0.3 to 0 eV": 0.92, "0 to 0.3 eV": 0.6, "0 to 1.5 eV": 0.59}, "shares_at_the_fermi_level_percent": {"Yb 4f": 58, "Co 3d": 21, "Yb 5d": 8, "Si 3p": 7, "the rest": 5}, "states_at_the_fermi_level_per_eV_per_atom_of_its_element": {"Yb 5d": 0.34, "Yb 4f": 2.36, "Co 3d": 0.42, "Si 3p": 0.15}}, "ground_state": {"method": "r²SCAN", "program": "our DFT code", "energy_above_hull_meV_per_atom": 0, "magnetic_order": "ferromagnetic", "kind_of_order_is_decided_in_this_method": false}, "notes_on_the_results": {"notes": ["Within 1.5 eV of the Fermi level the density of states, per eV and atom and averaged over about 0.1 eV, is highest (7.50) at −0.80 eV. It stays above half of that from −0.93 to −0.68 eV. Within 1.5 eV of the Fermi level it is lowest (0.30) at the upper end of that range.", "The remaining notes are on the crystal's structure and ground state.", "The magnetic order is undecided, since the lowest states are too close to rank with confidence. DFT often gives a metal weak moments that the real one lacks, so this one's may not be real.", "Spin–orbit coupling takes the ground state's density of states at the Fermi level from 0.81 to 1.06 per eV per atom. So large a change may come from a sharp peak, and is then unreliable.", "Spin–orbit coupling takes the ground state's largest spin moment from 0.36 to 0.23 μB."]}, "run_times": {"this_property": ["Our DFT code, r²SCAN single point with density of states (5 atoms, 10×10×10 k-mesh, 18×18×18 k-mesh for the density of states, spin-polarised): 32 s on 16 vCPUs (AMD EPYC)."]}}